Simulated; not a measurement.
{"formula": "LaNi3", "space_group": "R-3m", "property": "magnetic moments under pressure", "method": {"name": "r²SCAN, from cells of slightly less and more volume with the shape and atoms relaxed, at 0 K", "program": "dft", "known_error": "In our tests of r²SCAN on three strongly magnetic metals, the net moment's fall with pressure was within 12% of the measured one in two of them, but three times too small in YFe₂, and in 29 crystals whose d ln m/d ln V was 1 or more, another meta-GGA found no magnetic order in half, and typically differed by a factor of two in the rest."}, "caution": "Some of these results are doubtful; see the notes after them.", "structure": {"cell": {"a": 5.013, "c": 24.851}, "sites": [["La", "3a", 0, 0, 0], ["La", "6c", 0, 0, 0.1378], ["Ni", "3b", 0, 0, 0.5], ["Ni", "6c", 0, 0, 0.3324], ["Ni", "18h", 0.1674, 0.8326, 0.2533]], "relaxed_in": "r²SCAN", "starting_structure": "a measured one from the Crystallography Open Database"}, "values": {"log_moment_slope_with_log_volume": 12.3, "hydrostatic_bulk_modulus_GPa": 120}, "ground_state": {"method": "r²SCAN", "program": "dft", "energy_above_hull_meV_per_atom": 7, "magnetic_order": "ferromagnetic", "kind_of_order_is_decided_in_this_method": false}, "notes_on_the_results": {"notes": ["With 2% less and more volume (steps of 0.02 in ln V), and the shape and atoms relaxed, in the same magnetic order, the pressure changes by +2.52 and −2.29 GPa, which is a bulk modulus of 120 GPa. Each 1% of volume changes a by 0.34% and c by 0.33%.", "The integral of the spin density's size, which is 0.15 μB per atom, changes by −24.69% when squeezed and by +24.32% when stretched, so d ln m/d ln V is 12.25. The net moment changes by −0.070 and +0.065 μB per formula unit.", "Its elastic constants didn't settle whether the structure is mechanically stable, and these results are for it with its symmetry kept.", "The remaining notes are on the crystal's structure and ground state.", "The magnetic order is undecided, since the lowest states are too close to rank with confidence. DFT often gives a metal weak moments that the real one lacks, so this one's may not be real."]}, "run_times": {"this_property": ["r²SCAN relaxation in a fixed cell, 5 runs (12 atoms, 500 k-points, spin-polarised): from 27 s (2 steps) to 41 s (3 steps) on 16 vCPUs (AMD EPYC), summing to 3.0 min."]}}